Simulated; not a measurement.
{"formula": "Na3MoO3N", "space_group": "Pmn2_1", "property": "refractive index and optical absorption", "method": {"name": "r²SCAN by independent particles, moved to HSE06's gap, without excitons, local fields, phonons or spin–orbit coupling", "program": "dft", "known_error": "In our tests on 54 crystals with direct gaps over 1.2 eV, it missed the refractive index measured below the gap by 3% on average, while Abbe numbers were about a quarter too high, and absorption near the edge was often only half the measured."}, "notes": ["The onsets share the error of HSE06's gap. In our tests on 35 oxides of early transition metals to which it gave over 4 eV, HSE06's gap was always wider than the measured one, mostly an edge of absorption, by 1.0 eV on average.", "Coordinates of k are in the reciprocal axes of the conventional cell.", "The remaining notes are on the crystal's structure and ground state.", "In a wide-gap oxide of Ti, V, Nb, Ta, Mo or W, the gap in r²SCAN is typically 0 to 15% below the measured edge of absorption, by our tests."], "values": {"refractive_index_at_long_wavelengths": 1.79, "electronic_permittivity": 3.19, "refractive_index_at_589_nm": 1.83, "refractive_index_at_589_nm_by_polarisation": {"along a": 1.76, "along b": 1.76, "along c": 1.95}, "birefringence_at_long_wavelengths": 0.174, "birefringence_at_589_nm": 0.196, "abbe_number": 27, "onset_of_direct_absorption_at_1_per_μm_eV": 5.25, "onset_above_band_gap_eV": 0.18, "onset_of_direct_absorption_at_10_per_μm_eV": 5.31, "direct_absorption_at_589_nm_per_μm": 0, "efficiency_of_an_ideal_solar_cell_0.5_μm_thick_by_direct_absorption_percent": 0.0}, "structure": {"cell": {"a": 7.281, "b": 6.204, "c": 5.554}, "sites": [["Na", "2a", 0, 0.1697, 0], ["Na", "4b", 0.2433, 0.329, 0.4977], ["Mo", "2a", 0, 0.8282, 0.4869], ["O", "2a", 0, 0.1101, 0.585], ["O", "4b", 0.208, 0.6875, 0.5868], ["N", "2a", 0, 0.8251, 0.1758]], "relaxed_in": "r²SCAN", "starting_structure": "a measured one from the Crystallography Open Database"}, "ground_state": {"method": "r²SCAN", "program": "dft", "energy_above_hull_meV_per_atom": 0, "magnetic_order": "none"}, "notes_on_the_results": {"notes": ["Every transition is moved up by 1.01 eV, which makes the least direct gap 5.22 eV, as in HSE06. The band gap in HSE06 is 5.06 eV, and without phonons nothing is absorbed between the two.", "The transition across r²SCAN's least direct gap, at a point near k = (0, 0.5, 0.37), is forbidden or nearly so: its Kane energy 2|p|²/m is under 0.01 eV. The first transition at that point whose mean Kane energy is 1 eV or more lies 0.28 eV higher. But absorption is strong just above that gap, so the transition across the least direct gap doesn't describe the edge.", "The polarisations' onsets lie close together: their spread, from where one reaches 1 per μm to where all do, is 0.05 eV.", "Up to 12 eV, the mean ε₂, smoothed, has 5 peaks, of which the lowest in energy and the most prominent are 4.3 at 5.6 eV, 6.1 at 7.1 eV, 4.7 at 9.1 eV and 3.2 at 10.3 eV."]}, "run_times": {"this_property": ["HSE06 single point with band energies (16 atoms, 24 k-points, bands at 8 k-points): 20 s on 16 vCPUs (AMD EPYC).", "r²SCAN single point with independent-particle optics, 2 runs (16 atoms, 72 k-points): 33 s (1 k-point for the optics, 40 empty bands) and 2.6 min (63 empty bands) on 4 vCPUs (AMD EPYC).", "Together these used 18 vCPU-minutes."]}}